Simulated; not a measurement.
{"formula": "Cs2W3O9(TeO3)", "space_group": "P6_3", "property": "band gap", "method": {"name": "HSE06, without phonons or spin–orbit coupling, but for the values that name the coupling", "program": "dft"}, "notes": ["The change that spin–orbit coupling makes to the gap is from HSE06 made self-consistent with it.", "HSE06's band edges weren't searched for again with the coupling, so its gap with that may really be narrower."], "caution": "The crystal's structure or ground state is in some doubt; see the notes after the results.", "values": {"band_gap_eV": 4.09, "gap_type": "direct", "valence_top_at": "Γ", "conduction_bottom_at": "Γ", "least_direct_gap_eV": 4.09, "band_gap_with_spin_orbit_eV": 3.86, "least_direct_gap_with_spin_orbit_eV": 3.86}, "structure": {"cell": {"a": 7.339, "c": 12.552}, "sites": [["Cs", "2b", "1/3", "2/3", 0], ["Cs", "2b", "1/3", "2/3", 0.3611], ["W", "6c", 0.147, 0.3382, 0.6664], ["Te", "2a", 0, 0, 0.431], ["O", "6c", 0.09, 0.5482, 0.6299], ["O", "6c", 0.1218, 0.2479, 0.1748], ["O", "6c", 0.1269, 0.8658, 0.5026], ["O", "6c", 0.1935, 0.3867, 0.8025]], "relaxed_in": "r²SCAN", "starting_structure": "a measured one from the Crystallography Open Database"}, "ground_state": {"method": "r²SCAN", "program": "dft", "energy_above_hull_meV_per_atom": 0, "band_gap_eV": 3.2, "band_gap_with_spin_orbit_eV": 2.98, "magnetic_order": "none"}, "notes_on_the_results": {"notes": ["The remaining notes are on the crystal's structure and ground state.", "The ground state's band edges weren't searched for again with spin–orbit coupling, so its gap with that may be too wide."], "on_the_method": {"known_error": "In our tests on 35 oxides of early transition metals to which it gave over 4 eV, HSE06's gap was always wider than the measured one, mostly an edge of absorption, by 1.0 eV on average."}}, "run_times": {"this_property": ["HSE06 single point with band energies, 2 runs (36 atoms, 18 k-points): 52 s (bands at 1 k-point) and 1.7 min (bands at 3 k-points) on 16 vCPUs (AMD EPYC).", "HSE06+SOC single point with band energies (36 atoms, 18 k-points, bands at 1 k-point): 4.0 min on 32 vCPUs (AMD EPYC).", "Together these used 2.8 vCPU-hours."]}}